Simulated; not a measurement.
{"formula": "RbInThCl6", "space_group": "P-31c", "property": "band gap", "method": {"name": "HSE06, without phonons or spin–orbit coupling, but for the values that name the coupling", "program": "dft"}, "notes": ["The change that spin–orbit coupling makes to the gap is from HSE06 made self-consistent with it."], "values": {"band_gap_eV": 4.19, "gap_type": "direct", "valence_top_at": "Γ", "conduction_bottom_at": "Γ", "least_direct_gap_eV": 4.19, "band_gap_with_spin_orbit_eV": 4.18, "least_direct_gap_with_spin_orbit_eV": 4.18}, "structure": {"cell": {"a": 7.977, "c": 11.365}, "sites": [["Rb", "2c", "1/3", "2/3", 0.25], ["In", "2b", 0, 0, 0], ["Th", "2d", "2/3", "1/3", 0.25], ["Cl", "12i", 0.0555, 0.3833, 0.6185]], "relaxed_in": "r²SCAN+rVV10", "starting_structure": "a calculated one from the Alexandria database"}, "ground_state": {"method": "r²SCAN+rVV10", "program": "dft", "energy_above_hull_meV_per_atom": 86, "band_gap_eV": 3.5, "band_gap_with_spin_orbit_eV": 3.49, "magnetic_order": "none"}, "notes_on_the_results": {"on_the_method": {"known_error": "In our tests on ten ionic halides to which it gave 4 to 6 eV, HSE06 was 1.1 to 2.6 eV narrower than the measured band gap."}}, "run_times": {"this_property": ["HSE06 single point with band energies (18 atoms, 12 k-points, bands at 2 k-points): 29 s on 16 vCPUs (Intel Xeon).", "HSE06 single point (18 atoms, 12 k-points): 26 s on 16 vCPUs (Intel Xeon).", "HSE06+SOC single point (18 atoms, 12 k-points): 2.8 min on 16 vCPUs (Intel Xeon).", "Together these used 59 vCPU-minutes."]}}